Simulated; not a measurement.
{"material": "amorphous Ta₇₁Hf₂₂Zr₇ oxide", "family": "optical oxide films and glasses", "design": {"base": "Ta", "second": "Zr", "second_percent": 7, "third": "Hf", "third_percent": 22, "fourth": null, "fourth_percent": 0}, "nominal_atomic_percent": {"Hf": 6.56, "O": 70.19, "Ta": 21.16, "Zr": 2.09}, "method": "One cell of this glass, which learned potentials quenched from the melt and DFT then relaxed. One cell's values scatter about the glass's. Springs kept the hot anions from pairing. So fast a quench leaves more disorder than a real glass has, and the composition may really crystallise or unmix. VASP then calculated the cells in r²SCAN+rVV10 at one k-point, without spin. A cell counts as relaxed if no force is over 0.15 eV/Å. A learned potential proposes how the ions follow a strain or a field, and directions in which it slides are pinned. That can leave one cell's modulus a fifth too high. The moduli are Voigt's averages, an upper bound. Neighbours are counted within 1.32 times the cation's usual distance to its three nearest anions, and their means are over the cations. The mean bond length averages each kind of bond's median. The formation energy is from the elements' crystals and molecules, whose runs had their own cutoff and k-meshes, with no correction. The electrons' responses are plain r²SCAN's. The spectrum is of independent electrons on a finer mesh, with the empty bands raised by HSE06's shift. Tauc's line is fitted where α is 30,000 to 200,000 per cm, and no gap is given where it ends well below the cells' lowest transitions. The index is at 633 nm, from ε∞ in a finite field, with that spectrum's dispersion.", "check_against_measurements": {"summary": "Against measurements on dense films and bulk glasses of oxides and oxynitrides, this method's mean error, and its root-mean-square error in a change, were: density 1% low and 5% (45 cases); Young's modulus 18% low and 21% (29 cases); index 1% high and 3% (34 cases); dielectric constant κ 3% low and 37% (76 cases); Tauc gap 13% low and 23% (31 cases, and 1 with no value). Over amorphous materials of all sorts, they were 1% high and 2% for 50 bond lengths, and 1% high and 13% for 53 coordination numbers. No formation energy or thermal conductivity was compared.", "properties": {"density": {"bar": "met", "least_change_taken_as_resolved": "12%"}, "Young's modulus": {"bar": "missed, with an error in a change of 21% (23% among films), against a bar of 11% and 64% for predicting no change", "least_change_taken_as_resolved": "26%"}, "refractive index": {"bar": "missed, with an error in a change of 4.1% among films, against a bar of 3.5% and 19% for predicting no change", "least_change_taken_as_resolved": "7%"}, "dielectric constant κ": {"bar": "missed, with an error in a change of 37% (45% among films), against a bar of 15% and 90% for predicting no change", "least_change_taken_as_resolved": "57%"}, "Tauc gap": {"bar": "missed, with an error in a change of 23%, against a bar of 9% and 39% for predicting no change", "least_change_taken_as_resolved": "26%"}, "mean bond length": {"bar": "missed, with an error in a change of 2.7% among films, against a bar of 2% and 22% for predicting no change", "least_change_taken_as_resolved": "4%"}, "mean coordination number": {"bar": "missed, with an error in a change of 13% (15% among films), against a bar of 10% and 69% for predicting no change", "least_change_taken_as_resolved": "17%"}}}, "atoms_in_the_cell": {"Hf": 7, "O": 73, "Ta": 22, "Zr": 2}, "density_g_per_cm3": 7.727, "youngs_modulus_gpa": 107.872, "mean_coordination": 5.839, "mean_bond_length_angstrom": 2.017, "formation_energy_ev_per_atom": -3.191, "static_dielectric_constant": 18.288, "refractive_index": 2.091, "tauc_gap_ev": 4.788, "bulk_modulus_gpa": 90.781, "shear_modulus_gpa": 41.427, "electronic_dielectric_constant": 4.202, "hse06_gap_between_levels_at_gamma_ev": 4.552, "failures": [], "structure_from_the_learned_potential": {"cubic_cell_side_angstrom": 11.271, "positions_angstrom": {"Hf": [[2.589, 1.926, 9.193], [9.66, 4.13, 1.937], [5.273, 7.953, 5.653], [11.254, 4.458, 10.334], [10.767, 3.165, 5.092], [2.457, 7.734, 1.089], [2.3, 7.996, 4.831]], "O": [[10.587, 1.285, 5.803], [3.535, 4.816, 8.731], [9.842, 6.748, 5.507], [5.404, 3.34, 7.245], [4.64, 8.01, 1.128], [2.571, 6.7, 7.428], [10.177, 2.951, 9.381], [3.959, 6.833, 4.971], [9.238, 4.581, 11.172], [7.189, 8.007, 2.255], [8.503, 10.399, 8.632], [5.368, 7.693, 7.721], [2.591, 5.78, 1.724], [4.322, 3.978, 0.433], [5.454, 6.078, 9.688], [10.764, 11.233, 0.441], [0.533, 5.184, 8.502], [7.684, 9.784, 4.439], [0.911, 8.965, 0.18], [2.871, 8.538, 3.018], [7.712, 3.785, 2.434], [10.21, 2.419, 3.212], [10.975, 7.627, 7.617], [1.865, 3.506, 10.495], [4.458, 2.165, 9.513], [0.495, 7.615, 2.081], [1.706, 0.268, 5.125], [1.08, 6.561, 4.322], [3.415, 4.467, 5.82], [5.74, 10.659, 7.759], [0.756, 9.212, 5.228], [7.307, 7.673, 10.497], [7.082, 7.318, 5.217], [9.218, 9.02, 1.15], [11.235, 6.381, 10.803], [6.304, 5.478, 1.067], [2.736, 2.732, 2.304], [2.894, 0.285, 8.005], [0.401, 4.128, 1.133], [1.048, 0.603, 2.307], [5.624, 1.775, 1.946], [7.588, 1.737, 7.806], [5.113, 4.112, 3.551], [1.907, 0.663, 10.587], [0.497, 4.765, 6.125], [9.471, 8.27, 3.648], [10.076, 8.64, 9.996], [9.678, 9.848, 6.197], [7.292, 3.894, 9.165], [9.341, 4.012, 6.552], [0.184, 10.454, 7.879], [6.201, 10.368, 1.751], [1.331, 2.797, 4.49], [5.155, 9.264, 4.109], [9.876, 10.745, 3.211], [6.906, 3.187, 5.281], [3.68, 0.096, 3.013], [8.082, 1.061, 10.414], [4.008, 1.847, 4.946], [3.537, 9.227, 6.212], [8.229, 0.319, 1.722], [9.472, 2.341, 0.828], [6.941, 5.427, 7.105], [8.332, 8.161, 7.451], [3.512, 8.892, 9.136], [3.04, 9.909, 0.964], [2.857, 6.882, 10.53], [9.74, 6.304, 1.802], [9.11, 5.861, 8.573], [6.662, 2.844, 0.057], [10.271, 4.833, 3.788], [1.888, 2.927, 7.655], [5.906, 11.25, 10.432]], "Ta": [[2.432, 1.417, 3.847], [5.945, 3.717, 1.916], [7.116, 0.256, 8.821], [8.603, 2.977, 10.339], [0.107, 10.827, 6.015], [7.465, 3.629, 7.014], [10.412, 5.836, 7.264], [1.368, 10.841, 0.648], [10.548, 7.802, 0.506], [8.599, 8.368, 5.414], [2.422, 4.053, 1.083], [3.937, 10.081, 7.813], [4.916, 3.382, 5.382], [2.162, 4.732, 7.191], [10.021, 9.158, 8.251], [4.449, 9.788, 2.5], [10.655, 6.707, 3.553], [8.193, 9.73, 2.597], [10.204, 0.873, 2.031], [6.664, 0.839, 0.662], [3.779, 6.863, 8.928], [6.359, 7.285, 0.79]], "Zr": [[7.202, 6.79, 8.572], [5.245, 3.937, 9.785]]}}, "structure_relaxed_by_dft": {"cubic_cell_side_angstrom": 11.224, "positions_angstrom": {"Hf": [[2.495, 1.939, 9.132], [9.616, 4.108, 1.914], [5.236, 7.854, 5.613], [11.16, 4.473, 10.247], [10.817, 3.262, 5.07], [2.365, 7.74, 1.006], [2.248, 7.959, 4.795]], "O": [[10.55, 1.445, 5.842], [3.649, 4.896, 8.64], [9.851, 6.732, 5.445], [5.499, 3.278, 7.347], [4.536, 7.981, 1.012], [2.587, 6.754, 7.349], [10.183, 2.871, 9.372], [3.906, 6.77, 4.917], [9.182, 4.474, 11.11], [6.961, 7.83, 2.13], [8.329, 10.289, 8.526], [5.416, 7.559, 7.695], [2.529, 5.79, 1.629], [4.317, 3.939, 0.44], [5.408, 6.208, 9.887], [10.609, 11.045, 0.654], [0.615, 5.186, 8.447], [7.57, 9.651, 4.435], [0.882, 8.967, 0.066], [2.811, 8.494, 2.962], [7.679, 3.697, 2.434], [10.226, 2.475, 3.224], [10.991, 7.663, 7.565], [1.873, 3.568, 10.392], [4.369, 2.156, 9.514], [0.415, 7.715, 2.001], [1.584, 0.253, 4.936], [1.106, 6.521, 4.156], [3.579, 4.426, 5.848], [5.675, 10.889, 7.697], [0.686, 9.123, 5.157], [7.49, 7.533, 10.511], [7.0, 7.147, 5.101], [9.103, 8.992, 1.195], [11.156, 6.39, 10.738], [6.306, 5.35, 1.057], [2.77, 2.75, 2.29], [2.764, 0.332, 7.912], [0.378, 4.076, 1.077], [1.071, 0.709, 2.26], [5.677, 1.681, 1.992], [7.743, 1.956, 8.299], [5.176, 3.987, 3.617], [1.663, 0.729, 10.477], [0.598, 4.887, 6.057], [9.327, 8.226, 3.588], [10.026, 8.747, 9.902], [9.458, 9.758, 6.139], [7.263, 4.185, 9.235], [9.405, 4.075, 6.557], [0.041, 10.504, 7.591], [6.149, 10.231, 1.691], [1.436, 2.856, 4.522], [5.113, 9.122, 4.023], [10.186, 10.945, 3.737], [7.004, 3.007, 5.403], [3.704, 0.088, 3.004], [8.167, 0.851, 10.539], [4.022, 1.766, 5.018], [3.567, 9.209, 6.141], [8.221, 0.175, 2.027], [9.394, 2.256, 0.884], [6.992, 5.402, 7.012], [8.315, 7.966, 7.418], [3.624, 8.966, 9.048], [2.959, 9.928, 0.935], [2.751, 6.945, 10.39], [9.688, 6.277, 1.742], [9.229, 5.782, 8.637], [6.65, 2.698, 0.005], [10.234, 4.852, 3.746], [1.911, 2.981, 7.581], [5.906, 11.141, 10.462]], "Ta": [[2.466, 1.441, 3.813], [5.913, 3.616, 1.928], [7.065, 0.267, 8.911], [8.563, 2.834, 10.287], [11.068, 10.835, 5.582], [7.548, 3.64, 7.091], [10.452, 5.87, 7.231], [1.286, 10.837, 0.625], [10.438, 7.864, 0.38], [8.499, 8.203, 5.41], [2.394, 4.048, 1.039], [3.914, 10.174, 7.697], [5.011, 3.262, 5.439], [2.244, 4.769, 7.126], [9.994, 9.214, 8.098], [4.358, 9.69, 2.45], [10.605, 6.725, 3.453], [7.904, 9.426, 2.58], [10.146, 0.833, 2.212], [6.754, 0.724, 0.76], [3.784, 6.946, 8.859], [6.183, 7.094, 0.567]], "Zr": [[7.281, 6.609, 8.638], [5.216, 3.913, 9.726]]}}, "run_times": ["melt and quench on the learned potential PET-MAD-S 1.6 (with VASP's single points, to correct its pressure), 6 runs (97 to 104 atoms): 6,636 to 8,292 s each on 4 vCPUs (AMD EPYC).", "r²SCAN+rVV10 relaxation in VASP, 6 runs (97 to 104 atoms): 793 to 2,073 s each on 16 vCPUs (AMD EPYC, Intel Xeon).", "r²SCAN response to a field in VASP, 4 runs (97 to 104 atoms): 2,027 to 3,632 s each on 16 vCPUs (AMD EPYC).", "r²SCAN+rVV10 force constants in VASP, 4 runs (97 to 104 atoms): 601 to 743 s each on 16 vCPUs (AMD EPYC, Intel Xeon).", "r²SCAN+rVV10 elastic constants in VASP, with no result: 1,324 s on 16 vCPUs (Intel Xeon).", "HSE06 levels in VASP, 4 runs (97 to 104 atoms): 302 to 600 s each on 16 vCPUs (AMD EPYC, Intel Xeon).", "r²SCAN optical spectrum in VASP, 4 runs (97 to 104 atoms): 622 to 1,558 s each on 16 vCPUs (AMD EPYC, Intel Xeon).", "r²SCAN+rVV10 elastic constants in VASP, 5 runs (97 to 104 atoms): 1,275 to 1,949 s each on 16 vCPUs (AMD EPYC, Intel Xeon)."]}